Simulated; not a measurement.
{"formula": "AgScSe2", "space_group": "P-3m1", "property": "phonon spectrum", "method": {"name": "harmonic phonons by finite displacements in r²SCAN", "program": "The DFT code for the forces and phonopy 4.13 for the interpolation, with our own scripts for the force constants and sums", "known_error": "In our tests of r²SCAN on insulators without moments, the highest optical frequency at Γ, without any longitudinal shift, was typically 1.3% from the measured one (91 crystals) and the entropy at 298 K 1.2% (62), with nine in ten within about 6 and 4%, but one soft polar mode was 30% too low."}, "notes": ["The force constants are from frozen waves at 8 distinct wavevectors, on a superlattice that is at least 13 Å across.", "The LO–TO splitting is from Born charges and ε∞ found by perturbation theory with r²SCAN.", "The optical frequencies at Γ are without the shift of the longitudinal modes.", "The sums over the modes are given whether or not the crystal survives to each temperature, and leave out anharmonicity and thermal expansion.", "An instability between the calculated wavevectors could be missed, as could a weak one to a uniform strain.", "The Debye temperature is that of a Debye spectrum with the same mean frequency, and can lie far from the usual one, which rests on the sound waves.", "The dispersion's lines are in the reciprocal axes of the conventional cell, and run from Γ up to the wave that doubles the primitive cell. A point with * is interpolated, which is least sure for the lowest branches, and can make a real mode imaginary. At ζ = 0 the longitudinal modes have their shift for that direction.", "The remaining notes are on the crystal's structure and ground state.", "r²SCAN puts Cu's and Ag's filled d levels too high, so such a compound's gap is typically 0.6 to 1.1 eV too narrow, and can close."], "values": {"has_imaginary_modes": false, "highest_frequency_cm-1": 298, "optical_frequencies_at_gamma_cm-1": [51, 51, 99, 130, 130, 176, 176, 177, 266], "highest_longitudinal_frequency_at_gamma_cm-1": 297, "frequencies_at_zone_boundary_cm-1": {"A": [31, 31, 38, 38, 87, 93, 131, 131, 171, 177, 177, 298], "M": [36, 49, 67, 111, 117, 124, 131, 140, 173, 180, 195, 262], "L": [40, 61, 71, 96, 102, 136, 139, 139, 170, 184, 195, 257]}, "dispersion_cm-1": {"(ζ, 0, 0)": {"ζ = 0": [0, 0, 0, 51, 55, 99, 130, 130, 176, 177, 262, 266], "ζ = 1/8*": [21, 25, 42, 58, 70, 91, 131, 142, 175, 176, 252, 263], "ζ = 1/4": [33, 42, 55, 78, 84, 113, 132, 158, 168, 175, 219, 265], "ζ = 3/8*": [35, 48, 67, 95, 99, 130, 137, 154, 169, 174, 198, 264], "ζ = 1/2": [36, 49, 67, 111, 117, 124, 131, 140, 173, 180, 195, 262]}, "(ζ, ζ, 0)": {"ζ = 0": [0, 0, 0, 51, 55, 99, 130, 130, 176, 177, 262, 266], "ζ = 1/6*": [36, 50, 57, 80, 94, 120, 136, 152, 166, 182, 221, 254], "ζ = 1/4": [45, 52, 67, 98, 124, 133, 140, 147, 171, 192, 207, 237], "ζ = 1/3*": [51, 51, 66, 117, 127, 127, 151, 151, 178, 190, 216, 216], "ζ = 1/2": [36, 49, 67, 111, 117, 124, 131, 140, 173, 180, 195, 262]}, "(0, 0, ζ)": {"ζ = 0": [0, 0, 0, 51, 51, 113, 130, 130, 176, 176, 177, 297], "ζ = 1/8*": [9, 9, 27, 49, 49, 112, 130, 130, 176, 176, 176, 297], "ζ = 1/4*": [18, 18, 46, 46, 51, 109, 130, 130, 174, 176, 176, 297], "ζ = 3/8*": [26, 26, 42, 42, 73, 102, 131, 131, 172, 176, 176, 298], "ζ = 1/2": [31, 31, 38, 38, 87, 93, 131, 131, 171, 177, 177, 298]}}, "density_of_states": {"bin_width_cm-1": 20, "percent_of_modes": [0, 7, 12, 9, 8, 7, 15, 9, 12, 7, 4, 3, 5, 2, 0]}, "mean_frequency_cm-1": 130, "mean_frequency_by_element_cm-1": {"Ag": 58, "Sc": 189, "Se": 137}, "debye_temperature_of_the_mean_frequency_K": 250, "widest_gap_cm-1": 0, "zero_point_energy_meV_per_atom": 24.2, "vibrational_free_energy_meV_per_atom": {"50 K": 23, "100 K": 17, "200 K": -9, "298 K": -46, "600 K": -203, "1000 K": -472}, "vibrational_entropy_J_per_K_mol_atoms": {"50 K": 6.8, "100 K": 16.9, "200 K": 31.4, "298 K": 40.8, "600 K": 57.9, "1000 K": 70.5}, "isochoric_heat_capacity_J_per_K_mol_atoms": {"50 K": 10.5, "100 K": 18.4, "200 K": 22.9, "298 K": 24.0, "600 K": 24.7, "1000 K": 24.9}, "isochoric_specific_heat_at_298_K_J_per_g_K": 0.308, "mean_on_site_force_constant_N_per_m": {"Ag": 26, "Sc": 103, "Se": 96}, "rms_displacement_along_one_axis_at_298_K_Å": {"Ag": 0.17, "Sc": 0.1, "Se": 0.096}, "rms_displacement_along_one_axis_at_0_K_Å": {"Ag": 0.056, "Sc": 0.049, "Se": 0.043}, "rms_displacement_by_axis_at_298_K_Å": {"Ag": {"c": 0.125, "perpendicular to c": 0.188}, "Sc": {"c": 0.103, "perpendicular to c": 0.098}, "Se": {"c": 0.101, "perpendicular to c": 0.094}}}, "structure": {"cell": {"a": 3.896, "c": 6.627}, "sites": [["Ag", "1a", 0, 0, 0], ["Sc", "1b", 0, 0, 0.5], ["Se", "2d", "1/3", "2/3", 0.2683]], "relaxed_in": "r²SCAN", "starting_structure": "a calculated one from the Materials Project"}, "ground_state": {"method": "r²SCAN", "program": "dft", "energy_above_hull_meV_per_atom": 0, "magnetic_order": "none"}, "notes_on_the_results": {"notes": ["The zone's boundary is listed only where a wave doubles the cell. The softest mode there has 75% of its kinetic energy on Se and 25% on Sc, and moves the atoms mostly perpendicular to c.", "The spectrum has no gap wider than 6 cm⁻¹."]}, "run_times": {"this_property": ["r²SCAN single point, 19 runs: from 10 s (4 atoms, 288 k-points) to 38 s (8 atoms, 144 k-points) on 4 vCPUs (AMD EPYC), summing to 8.7 min.", "r²SCAN single point, 15 runs (16 atoms, 72 k-points): 18 to 25 s each on 16 vCPUs (AMD EPYC), summing to 5.5 min.", "r²SCAN DFPT permittivity and Born charges with their ground state (4 atoms, 196 k-points, 726-point k-mesh for the density and further k-points of its own for the field's response): 62 s on 4 vCPUs (AMD EPYC).", "phonopy, phonon spectrum and thermal properties from given force constants (4 atoms): 2 s on 4 vCPUs (Intel Xeon).", "phonopy, phonon density of states from given force constants (4 atoms): 2 s on 4 vCPUs (Intel Xeon).", "phonopy, phonon dispersion from given force constants (4 atoms): 2 s on 4 vCPUs (Intel Xeon).", "Together these used 2.1 vCPU-hours."]}}